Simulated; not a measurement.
{"formula": "NbV2Se4", "space_group": "C2/m", "property": "altermagnetism and spin splitting", "method": {"name": "r²SCAN", "program": "dft", "known_error": "Its classing of a given order agreed with a second analysis for all 137 antiferromagnets in our tests, so it is as sure as the calculated order and structure."}, "notes": ["These values belong to the calculated collinear order, which may well not be the real one, and another order would have others.", "In the calculated order, spins are parallel out to 3.18 Å, and opposed in half of the V–V pairs at 3.29 Å and in all of the Nb–Nb pairs at 3.58 Å. The real crystal's pattern can be another.", "The remaining notes are on the crystal's structure and ground state.", "r²SCAN can choose the wrong magnetic order, or give one to a crystal that really has none."], "caution": "The crystal's structure or ground state is in some doubt; see the notes after the results.", "structure": {"cell": {"a": 13.747, "b": 3.583, "c": 6.404, "beta": 116.27}, "sites": [["Nb", "2a", 0, 0, 0], ["V", "4i", 0.257, 0, 0.292], ["Se", "4i", 0.118, 0, 0.4512], ["Se", "4i", 0.361, 0, 0.0258]], "relaxed_in": "r²SCAN", "starting_structure": "a calculated one from the Alexandria database"}, "values": {"is_altermagnet": false, "largest_spin_moment_within_a_sphere_μB": 1.98}, "ground_state": {"method": "r²SCAN", "program": "dft", "energy_above_hull_meV_per_atom": 104, "magnetic_order": "antiferromagnetic"}, "notes_on_the_results": {"notes": ["It isn't an altermagnet, since a translation takes one spin's atoms to the other's, which makes the two spins' bands the same at every k-point. None of the orders that were searched is one.", "The remaining notes are on the crystal's structure and ground state.", "In its magnetic order, a distortion strains the crystal by up to 1.2% and shifts atoms by up to 0.04 Å, which is averaged out in the structure that is given.", "Calculated moments can open a gap as narrow as this crystal's in one that is really a metal, as r²SCAN's do in TaSe₂, though a real gap may also be wider."]}}